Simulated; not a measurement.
{"formula": "KAlTe2", "space_group": "I4/mcm", "property": "surface energy and band edges", "of": {"face": "(1 0 0)", "termination": "Te, with KAl at 1.42 Å beneath it as cut"}, "method": {"name": "r²SCAN+rVV10 on a slab, with HSE06 for the band edges that are marked so", "program": "dft", "known_error": "In our tests on ten faces, ionisation energies were on average 0.4 eV off in HSE06 and 0.8 in r²SCAN, and up to 1.1 and 1.7 too low (MgO), and seven faces' affinities 0.3 and 0.4 eV off on average, and up to 0.9 and 1.2; the surface energy is untested."}, "notes": ["The cut breaks 13.5 K–Te (3.63 Å) bonds per nm², for the two new faces together.", "The slab is bare and stoichiometric. A learned potential (PET-OMat) chose its cut and starting positions, from which r²SCAN+rVV10 relaxed it, with its middle held. A reconstruction may have been missed.", "The remaining notes are on the crystal's structure and ground state.", "The gap in r²SCAN+rVV10 is typically 20 to 30% too narrow, by our tests.", "With spin–orbit coupling a gap in r²SCAN+rVV10 is usually too narrow, so it needn't be nearer the real one than the gap without."], "structure": {"cell": {"a": 8.559, "c": 6.927}, "sites": [["K", "4a", 0, 0, 0.25], ["Al", "4b", 0, 0.5, 0.25], ["Te", "8h", 0.1654, 0.6654, 0]], "relaxed_in": "r²SCAN+rVV10", "starting_structure": "a calculated one from the Materials Project", "slab": {"atoms": 40, "thickness_A": 21.4, "surface_cell": {"a": 6.93, "b": 8.56, "gamma": 90.0}}}, "values": {"surface_energy_J_per_m2": 0.31, "ionisation_energy_eV": 5.65, "electron_affinity_eV": 3.55, "ionisation_energy_hse06_eV": 5.88, "electron_affinity_hse06_eV": 3.44, "gap_at_face_eV": 2.1, "tensile_surface_stress_averaged_over_directions_N_per_m": 0.3, "outer_atoms_move_out_from_slab_middle_A": {"Te": 0.06}}, "ground_state": {"method": "r²SCAN+rVV10", "program": "dft", "energy_above_hull_meV_per_atom": 0, "magnetic_order": "none"}, "notes_on_the_results": {"notes": ["The values leave out spin–orbit coupling, which takes the crystal's gap from 2.10 to 1.94 eV, and can move both band edges."]}, "run_times": {"this_property": ["The learned potential PET-OMat, first guess at the structure, which DFT may not use (8 atoms): 10 s on 4 vCPUs (AMD EPYC).", "The learned potential PET-OMat, screening and relaxations of candidate slabs, 3 runs (at most 128 atoms): from 35 s (1 face) to 3.4 min (13 faces) on 16 vCPUs (AMD EPYC), summing to 5.2 min.", "r²SCAN+rVV10 relaxation in a fixed cell (24 atoms, 9 k-points, cell with vacuum, 5 steps): 10 s on 16 vCPUs (AMD EPYC).", "r²SCAN+rVV10 relaxation in a fixed cell (32 atoms, 9 k-points, cell with vacuum, 2 steps): 32 s on 4 vCPUs (AMD EPYC 9R45).", "r²SCAN+rVV10 relaxation in a fixed cell (24 atoms, 6 k-points, cell with vacuum, 4 steps): 3 s on one H100 GPU.", "r²SCAN+rVV10 single point, 6 runs: from 9 s (8 atoms, 54 k-points) to 38 s (24 atoms, 9 k-points, cell with vacuum) on 4 vCPUs, summing to 2.4 min.", "r²SCAN+rVV10 single point with band energies, 3 runs (9 k-points, cell with vacuum): from 32 s to 41 s (both of those: 32 atoms, bands at 20 k-points) on 16 vCPUs (AMD EPYC), summing to 1.8 min.", "HSE06 single point with band energies (8 atoms, 45 k-points, bands at 4 k-points): 12 s on 16 vCPUs (AMD EPYC).", "r²SCAN+rVV10 single point with band energies, 2 runs (8 atoms, bands at 1 k-point): 7 s (45 k-points) and 7 s (3×3×3 k-mesh) on 4 vCPUs (Intel Xeon).", "HSE06 single point, 3 runs (24 atoms, 4 k-points, cell with vacuum): 24 to 28 s each on 16 vCPUs (AMD EPYC), summing to 77 s.", "r²SCAN+rVV10 relaxation in a fixed cell, 3 runs (cell with vacuum): from 18 s (40 atoms, 6 k-points, 4 steps) to 22 s (24 atoms, 9 k-points, 5 steps) on 16 vCPUs (AMD EPYC), summing to 59 s.", "r²SCAN+rVV10 single point, 3 runs (9 k-points, cell with vacuum): from 13 s (24 atoms) to 17 s (32 atoms) on 16 vCPUs (AMD EPYC), summing to 44 s.", "r²SCAN+rVV10 single point, 3 runs: from 8 s (8 atoms, 45 k-points) to 20 s (24 atoms, 4 k-points, cell with vacuum) on 4 vCPUs (AMD EPYC), summing to 46 s.", "Together these used 3.0 vCPU-hours and 3 s of an H100.", "These runs were for 3 cuts of its faces together."]}}